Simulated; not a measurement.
{"formula": "TaOI2", "space_group": "C2/m", "property": "relaxed structure and formation energy", "method": {"name": "r²SCAN+rVV10", "program": "our DFT code", "known_error": "On layered crystals in our tests, it missed measured formation enthalpies by 0.08 eV per atom and volumes by 1.9% on average. Its competing phases and elements may have used one too. Put on one zero, their energies agreed within 0.13 meV per atom in nine of ten, but about one magnetic run in fifty ended in another state."}, "notes": ["A learned potential took the relaxation's first steps, and DFT finished it. No distortion of lower symmetry was looked for, except any that an order of spins or orbitals brings, so the crystal may be unstable against one.", "The values with spin–orbit coupling rest on a further run, with no atom moved. All the others leave it out. In our tests on six compounds, our DFT code and VASP differed by 0.01 eV per atom on average in the coupling's effect on the formation energy.", "The hull is built from a list of measured and predicted phases of these elements, in the same method. Most of those were relaxed by a learned potential and then loosely by DFT, which in a few left the potential's cell as it was.", "In our tests the cohesive energies of 22 transition metals missed by 0.4 eV per atom on average, and a compound carries its elements' errors in proportion.", "A label such as I1 counts that element's sites, in the structure's order.", "The formation energy is relative to bcc Ta, O₂ molecules and solid I₂.", "Our list of phases has no other structure of this formula, so none was compared.", "The gap of a halide in r²SCAN+rVV10 is typically 25 to 35% too narrow, by our tests."], "values": {"formation_energy_eV_per_atom": -1.472, "energy_above_hull_meV_per_atom": 0, "cohesive_energy_eV_per_atom": 5.0, "band_gap_eV": 1.11, "gap_is_direct": false, "least_direct_gap_eV": 1.25, "density_g_per_cm3": 6.97, "volume_Å3_per_atom": 26.84, "magnetic_order": "none", "formation_energy_with_spin_orbit_eV_per_atom": -1.46, "band_gap_with_spin_orbit_eV": 1.07, "least_direct_gap_with_spin_orbit_eV": 1.18, "dimensions_of_bonding": 2, "is_polar": false, "nearest_neighbours_Å": {"Ta–O": 1.93, "Ta–I": 2.77}, "neighbours": {"Ta": "2 O at 1.93 Å (177° apart), 4 I (2 at 2.77 and 2 at 2.89 Å) and 1 Ta at 3.07 Å [TaO₂I₄ octahedron, angles 81 to 113°]", "O": "2 Ta at 1.93 Å (177° apart)", "I1": "2 Ta at 2.89 Å (99° apart)", "I2": "2 Ta at 2.77 Å (67° apart)"}, "lowest_mixture_of_other_formulas": [{"formula": "TaO2I", "space_group": "Cmcm", "share_of_atoms": 0.5, "formation_energy_eV_per_atom": -2.373, "structure_is_by_analogy": true}, {"formula": "Ta3I7", "space_group": "Cmce", "share_of_atoms": 0.312, "formation_energy_eV_per_atom": -0.549, "structure_is_from": "the Materials Project"}, {"formula": "TaI5", "space_group": "Pnma", "share_of_atoms": 0.188, "formation_energy_eV_per_atom": -0.528, "structure_is_from": "the Materials Project"}], "energy_above_that_mixture_meV_per_atom": -15}, "measured": ["Measured at 293 K: a = 15.305 Å, b = 3.863 Å, c = 7.467 Å and β = 105.34° (Ruck, Acta Crystallographica C, 1995; COD 2004011). The relaxed volume is 0.9% larger. In the measured cell, the relaxed fractional coordinates put every atom within 0.07 Å of its measured place.", "Measured: volume 26.61 Å³/atom (293 K, diffraction)."], "structure": {"cell": {"a": 15.443, "b": 3.864, "c": 7.461, "beta": 105.29}, "sites": [["Ta", "4i", 0.0004, 0, 0.2945], ["O", "4i", 0.5007, 0, 0.2874], ["I", "4i", 0.1263, 0, 0.0679], ["I", "4i", 0.1547, 0, 0.5863]], "relaxed_in": "r²SCAN+rVV10", "before_relaxation": {"source": "a measured one from the Crystallography Open Database", "space_group": "C2/m", "cell": {"a": 15.305, "b": 3.863, "c": 7.467, "beta": 105.34}, "sites": [["Ta", "4i", 0.0003, 0, 0.2926], ["O", "4i", 0.4977, 0, 0.293], ["I", "4i", 0.1278, 0, 0.0678], ["I", "4i", 0.1547, 0, 0.5857]]}}, "notes_on_the_results": {"notes": ["Through its 2 O and 4 I, Ta shares edges with 2 Ta, and corners with 2 Ta (Ta–O–Ta 177°).", "The strongest bonds, judged by their lengths, form layers, and the shortest contact between those is I–I at 4.01 Å.", "No lower state came from starting with parallel or opposed spins.", "The band gap is indirect, from a point near k = (1, 0.11, 0) to the zone-boundary point k = (1, 0, −0.5). The least direct gap lies at the zone-boundary point k = (1, 0, 0). Here k is in the reciprocal axes of the conventional cell."]}, "run_times": {"relaxation_and_ground_state": ["Our DFT code, r²SCAN+rVV10 single point, 4 runs (8 atoms, 36 k-points): from 6 s (spin-polarised) to 14 s (light settings) on 4 vCPUs, summing to 42 s.", "Our DFT code, r²SCAN+rVV10 relaxation (8 atoms, 36 k-points, 8 steps): 13 s on 4 vCPUs (AMD EPYC).", "Our DFT code, r²SCAN+rVV10 relaxation (8 atoms, 200 k-points, 6 steps): 19 s on 16 vCPUs (Intel Xeon).", "Our DFT code, r²SCAN+rVV10 single point with band energies, 2 runs (8 atoms, 48 k-points): 7 s (bands at 10 k-points) and 13 s (bands at 109 k-points) on 4 vCPUs.", "Our DFT code, r²SCAN+rVV10 single point with band energies (8 atoms, 48 k-points, bands at 51 k-points): 5 s on 16 vCPUs (AMD EPYC).", "Our DFT code, r²SCAN+rVV10+SOC single point with band energies (8 atoms, 36 k-points, bands at 11 k-points): 13 s on 4 vCPUs (Intel Xeon 6975P-C).", "Together these used 12 vCPU-minutes."]}}